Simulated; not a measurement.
{"formula": "BaBi2O5", "space_group": "Cmcm", "property": "Seebeck coefficient against doping and temperature", "of": {"carriers": "electrons"}, "method": {"name": "Boltzmann equation at a constant relaxation time, on r²SCAN's bands with spin–orbit coupling", "program": "The DFT code and BoltzTraP2 26.3.1", "known_error": "In our tests on six undoped semimetals at 300 K, it had the wrong sign in four, and missed the measured coefficients by 9 to 177 μV/K. In later tests with the DFT code on ScAs and WSi₂, whose bands overlap by over 1 eV, it had the right signs, and missed their small coefficients by up to 7 μV/K. In our tests on 18 doped crystals with gaps under 1 eV in r²SCAN, it missed 76 measured coefficients by 24 μV/K in the median, and nine in ten by under 100. Our checks add no k-points between the lines that a note describes, so a value can occasionally be off by several times what they show, above all where many bands cross near an edge, as in a supercell."}, "notes": ["Each mass is that of one parabolic band with as many electrons and the same conductivity or Seebeck coefficient. Those are of the electrons alone, and count the undoped crystal's own among them.", "The values without an axis are for grains of all orientations side by side.", "While one sign of carrier conducts, the coefficient depends on how the relaxation time changes with energy, and not on its length. The second set of values has scattering in proportion to the density of states, which in doped crystals missed measurements by more, nearly always falling short, and sometimes had the wrong sign. Among undoped semimetals it had the measured sign in CoSi, NbP, NbAs, TaAs and ScAs, but on r²SCAN's bands not in Fe₂VAl.", "Doping only moves the Fermi level in the static crystal's bands, which is crude at 10²¹ per cm³. Phonon drag and polarons are left out, and whether the crystal can be so doped or so heated isn't calculated."], "caution": "Some of these results are doubtful; see the notes after them.", "values": {"net_doping_per_cm3": [1e+18, 1e+19, 1e+20, 1e+21], "seebeck_coefficient_microvolt_per_K": {"300 K": [null, null, null, -23], "600 K": [-14, -18, -50, -49], "900 K": [-8, -10, -27, -64]}, "seebeck_coefficient_with_scattering_by_density_of_states_microvolt_per_K": {"300 K": [null, null, null, 11], "600 K": [null, null, null, -1], "900 K": [-34, -33, -31, -12]}, "seebeck_coefficient_by_axis_microvolt_per_K": {"a": {"300 K": [51, 35, -99, -52], "600 K": [57, 49, -28, -94], "900 K": [52, 48, 12, -110]}, "b": {"300 K": [-51, -56, -60, -15], "600 K": [-34, -36, -55, -37], "900 K": [-29, -31, -41, -57]}, "c": {"300 K": [null, null, null, -17], "600 K": [-22, -25, null, -39], "900 K": [-19, -20, -34, -52]}}, "conductivity_over_relaxation_time_1e18_per_ohm_m_s": {"300 K": [null, null, 9.7, 35], "600 K": [12, 12, 13, 33], "900 K": [18, 18, 18, 32]}, "conductivity_over_relaxation_time_by_axis_1e18_per_ohm_m_s": {"a": {"300 K": [1.6, 1.5, 2.1, 18], "600 K": [4.4, 4.3, 4.5, 18], "900 K": [9.2, 9.2, 9.2, 19]}, "b": {"300 K": [3.2, 3.3, 5.3, 14], "600 K": [5.4, 5.4, 6.1, 13], "900 K": [7.4, 7.4, 7.7, 13]}, "c": {"300 K": [null, null, 22, 72], "600 K": [26, 26, 29, 68], "900 K": [37, 37, 38, 64]}}, "undoped_seebeck_coefficient_microvolt_per_K": {"300 K": -10, "600 K": -14, "900 K": -8}, "undoped_seebeck_coefficient_with_scattering_by_density_of_states_microvolt_per_K": {"300 K": null, "600 K": null, "900 K": -34}, "undoped_seebeck_coefficient_by_axis_microvolt_per_K": {"a": {"300 K": 53, "600 K": 58, "900 K": 52}, "b": {"300 K": -50, "600 K": -33, "900 K": -29}, "c": {"300 K": null, "600 K": -21, "900 K": -19}}, "undoped_conductivity_over_relaxation_time_1e18_per_ohm_m_s": {"300 K": null, "600 K": 12, "900 K": 18}, "undoped_conductivity_over_relaxation_time_by_axis_1e18_per_ohm_m_s": {"a": {"300 K": 1.6, "600 K": 4.4, "900 K": 9.2}, "b": {"300 K": 3.2, "600 K": 5.4, "900 K": 7.4}, "c": {"300 K": null, "600 K": 26, "900 K": 37}}, "undoped_carriers_of_each_sign_per_cm3": {"300 K": 3.4e+19, "600 K": 1.1e+20, "900 K": 2.4e+20}, "fermi_level_above_the_conduction_band_bottom_eV": {"300 K": [0.05, 0.06, 0.11, 0.31], "600 K": [0.08, 0.08, 0.1, 0.3], "900 K": [0.1, 0.1, 0.12, 0.28]}, "conductivity_mass_in_electron_masses": {"300 K": [null, null, 0.32, 0.81], "600 K": [0.41, 0.41, 0.45, 0.85], "900 K": [0.59, 0.6, 0.62, 0.93]}, "seebeck_mass_in_electron_masses": {"300 K": [null, null, null, 0.76], "600 K": [0.76, 0.77, 0.79, 0.84], "900 K": [0.85, 0.85, 0.85, 0.88]}, "highest_power_factor_over_relaxation_time_1e10_W_per_m_K2_s": {"300 K": null, "600 K": 11, "900 K": 13}, "doping_at_that_power_factor_per_cm3": {"300 K": null, "600 K": 4e+20, "900 K": 1e+21}, "seebeck_coefficient_at_that_power_factor_microvolt_per_K": {"300 K": null, "600 K": -70, "900 K": -65}, "overlap_of_these_bands_eV": 0.08}, "structure": {"cell": {"a": 4.299, "b": 11.765, "c": 11.184}, "sites": [["Ba", "4c", 0, 0.0956, 0.25], ["Bi", "8f", 0, 0.3629, 0.0569], ["O", "4c", 0, 0.3268, 0.25], ["O", "8f", 0, 0.1778, 0.5104], ["O", "8f", 0, 0.4522, 0.611]], "relaxed_in": "r²SCAN", "starting_structure": "a calculated one from the Alexandria database"}, "ground_state": {"method": "r²SCAN", "program": "dft", "energy_above_hull_meV_per_atom": 79, "magnetic_order": "none"}, "notes_on_the_results": {"notes": ["The undoped crystal's own electrons and holes change the coefficient by 10 μV/K or more up to 10²⁰ per cm³ at 300 K, up to 10²⁰ at 600 K and up to 10²¹ at 900 K, and the second set's often at heavier doping and lower temperature too. Those values hang on the overlap, and on giving electrons and holes the same relaxation time. r²SCAN can close a real gap. HSE06 gives these bands no gap.", "The bands have an overlap of 0.08 eV, against an overlap of 0.14 eV without spin–orbit coupling. A narrow gap or an overlap can change much with the method, and these results with it.", "Within 0.3 eV of their bottom, the conduction bands have minima at a point near k = (0, 0.48, 0) (2 valleys). Here k is in the reciprocal axes of the conventional cell. Valleys with a barrier of under 15 meV between them count as one. Where two bands cross, the interpolation can make the crossing look like a valley.", "The sums count the calculated bands' states within 1.2 eV of the band edges, with BoltzTraP2's limit on the Fermi function's argument (fd._FD_XMAX) set to 60. For the second set, our script finds the mean squared velocity at each energy in bins of 0.005 meV, on up to eight randomly shifted k-meshes.", "BoltzTraP2 interpolated the bands from 2,565 k-points that symmetry leaves distinct, and misses further points near the edges by about 1 meV. The crystal's lattice planes lie up to 11.2 Å apart, so each k-point near a band edge was put on a line of 12 across the zone, at right angles to those planes. As a check, the sums were repeated with lines of half as many, and with a Fourier series that is smoother from one line to the next, and on a coarser mesh of the interpolated bands, each time with other random shifts. That changes the given tables of Seebeck coefficients and conductivities by 5% or less, with a coefficient's size taken as at least 86 μV/K and at most 500. Any that it changes by over 5%, or doesn't give, is null, as is an axis's coefficient wherever its conductivity is. So is any mass or power factor that rests on one, or itself changes by over 10%, or whose best doping isn't settled.", "If the real crystal has a gap, even HSE06 may leave it too narrow or closed, since the structure was relaxed without one, which can move the bonds that set it.", "The undoped values hang on the overlap, and the coefficient above all on the assumption that electrons and holes have the same relaxation time.", "The highest power factor is sought among the dopings of 10¹⁷ to 10²¹ per cm³ that give the coefficient the carriers' own sign, and leave the Fermi level within 0.5 eV of the overlap. At 600 and 900 K its coefficient is under 100 μV/K in size, so the carriers' own conduction of heat would leave a poor thermoelectric.", "The remaining notes are on the crystal's structure and ground state.", "Learned potentials relaxed some other structures of this formula and put them higher, and DFT didn't calculate them, so one may still be lower.", "The ground state's bands, in r²SCAN, touch or overlap only slightly, and that functional can close a real gap."]}, "run_times": {"this_property": ["r²SCAN+SOC single point with band energies, 4 runs (16 atoms, 192 k-points): from 34 s (bands at 40 k-points) to 1.8 min (bands at 253 k-points) on 16 vCPUs (AMD EPYC), summing to 5.3 min.", "r²SCAN+SOC single point with band energies, 8 runs (16 atoms, 192 k-points): from 3.2 min (bands at 241 k-points) to 17 min (bands at 242 k-points) on 16 vCPUs (Intel Xeon), summing to 50 min.", "BoltzTraP2, band interpolation and Boltzmann transport, 4 runs (16 atoms, 4 bands): from 52 s to 2.0 min (both of those: 2,565 irreducible k-points) on 4 vCPUs (AMD EPYC), summing to 5.9 min.", "BoltzTraP2, band interpolation and search for valleys (16 atoms, 4 bands, 641 irreducible k-points): 19 s on 4 vCPUs (AMD EPYC).", "Together these used 15 vCPU-hours."]}}